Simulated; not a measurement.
{"formula": "KCa4(BO3)3", "space_group": "Ama2", "property": "point defect", "of": {"defect": "V on Ca's site", "site": ["Ca", "4a", 0, 0, 0.469]}, "method": {"name": "r²SCAN supercell at one k-point, searched from several starting structures in PBEsol, corrected for its size, and set against HSE06's band edges", "program": "VASP 6.6.1, with our DFT code for the band edges and the permittivity, and pydefect 0.10.1 for the correction", "known_error": "Twenty-nine levels of Ti to Cu, nearly all in tetrahedral semiconductors, were 0.2 eV from measured ones on average, but both in gaps of over 3.5 eV were 0.8 too high; formation energies were 0.5 eV off for Schottky and Frenkel pairs, nearly all in halides, and a like calculation of neutral oxygen vacancies was 0.8 eV off."}, "notes": ["Only the nearest neighbours are listed, so longer bonds may be left out.", "The remaining notes are on the crystal's structure and ground state.", "The gap in r²SCAN is typically 20 to 30% too narrow, by our tests."], "caution": "Some of these results are doubtful; see the notes after them.", "values": {"stable_charges": null, "transition_levels": null, "formation_energy_with_fermi_level_at_valence_band_top_eV": null, "formation_energy_with_fermi_level_in_mid_gap_eV": null}, "structure": {"cell": {"a": 10.602, "b": 11.477, "c": 6.508}, "sites": [["K", "4b", 0.25, 0.0812, 0.0005], ["Ca", "4a", 0, 0, 0.469], ["Ca", "4b", 0.25, 0.3468, 0.2413], ["Ca", "8c", 0.0288, 0.2866, 0.6102], ["B", "4a", 0, 0, 0.8963], ["B", "4b", 0.25, 0.1211, 0.4438], ["B", "4b", 0.25, 0.3267, 0.8184], ["O", "4a", 0, 0, 0.1063], ["O", "4b", 0.25, 0.0342, 0.586], ["O", "4b", 0.25, 0.3523, 0.6134], ["O", "8c", 0.0264, 0.3983, 0.2909], ["O", "8c", 0.1376, 0.1657, 0.3636], ["O", "8c", 0.1379, 0.3087, 0.924]], "relaxed_in": "r²SCAN", "starting_structure": "a measured one from the Crystallography Open Database"}, "ground_state": {"method": "r²SCAN", "program": "our DFT code", "energy_above_hull_meV_per_atom": 0, "magnetic_order": "none"}, "notes_on_the_results": {"notes": ["Charges from +3 to −1 were calculated, in a supercell of 102 atoms whose images lie 10.6 Å apart. There, at one mean-value k-point, away from Γ, VASP relaxed 31 defect structures with PBEsol, and then, with r²SCAN, the best at each charge that the defect held. A relaxation stops, often at its first step in the second functional, once it is predicted to gain under 4 meV more in the first or 8 meV in the second, and that gain is counted. One that runs out of steps may have up to 50 meV left. The size correction (after Kumagai and Oba) uses a static permittivity of 9 to 25 by axis. Of two sites it is on the one that is lowest at a charge of +3, by 0.10 eV in PBEsol. Its other charges were started only there, and on another site its levels may differ.", "The band edges are HSE06's, by our DFT code, 6.5 eV apart. Aligned by the mean electrostatic potential, HSE06's valence-band top lies 0.81 eV below r²SCAN's, and its conduction-band bottom 0.26 eV above r²SCAN's, whose gap is 5.42 eV with the supercell's settings. Unless it is said below, a deep level stays put while those edges move, so its depth changes by that edge's shift.", "The defect's levels aren't settled, since at a charge of +1 a run didn't finish or didn't settle.", "The study goes on without counting those runs of the defect, so none of the numbers below is settled. As the Fermi level rises through the gap, the defect's charge goes from +3 to +2, then +1, then 0, then −1. (+3/+2) lies 0.58 eV above the valence-band top and 5.90 eV below the conduction-band bottom. (+2/+1) lies 1.48 eV above the valence-band top and 5.01 eV below the conduction-band bottom. (+1/0) lies 3.14 eV above the valence-band top and 3.34 eV below the conduction-band bottom. (0/−1) lies 5.68 eV above the valence-band top and 0.81 eV below the conduction-band bottom.", "At a charge of +3, it has 7 O at 1.91 to 2.27 Å and 1 B at 2.56 Å, where Ca had 9 O at 2.36 to 2.79 Å and 1 B at 2.78 Å (of which 2 O are now 3.48 to 3.55 Å away), and lies 0.6 Å off the site, and 2 O atoms have moved 0.8 to 0.9 Å towards the defect's site. At a charge of +2, with one unpaired electron and 86% of the atoms' spin on one V, it has 7 O at 2.01 to 2.16 Å and 1 B at 2.57 Å, where Ca had 9 O at 2.36 to 2.79 Å and 1 B at 2.78 Å (of which 2 O are now 3.40 to 3.47 Å away), and lies 0.5 Å off the site. At a charge of +1, with two unpaired electrons and 95% of the atoms' spin on one V, it has 7 O at 2.09 to 2.36 Å and 1 B at 2.64 Å, where Ca had 9 O at 2.36 to 2.79 Å and 1 B at 2.78 Å (of which 2 O are now 3.39 to 3.50 Å away), and lies 0.5 Å off the site. At a charge of 0, with three unpaired electrons and 98% of the atoms' spin on one V, it has 5 O at 2.14 to 2.31 Å and 1 B at 2.77 Å, where Ca had 9 O at 2.36 to 2.79 Å and 1 B at 2.78 Å (of which 4 O are now 2.65 to 3.38 Å away), and lies 0.5 Å off the site. At a charge of −1, with four unpaired electrons and 94% of the atoms' spin on one V, it has 4 O at 2.11 to 2.47 Å, where Ca had 9 O at 2.36 to 2.79 Å and 1 B at 2.78 Å (of which 1 B is now 3.00 Å away and 5 O are now 2.81 to 3.14 Å away), and lies 0.3 Å off the site.", "Formation energy, not settled: 1.57 eV with the Fermi level in mid-gap (−3.63 eV at the valence-band top and 0.76 eV at the conduction-band bottom), under the conditions of growth that favour the defect most, with chemical potentials, counted from the elements at 0 K, of −0.84 eV for V and −3.12 eV for Ca, in equilibrium with solid Ca₃(BO₃)₂ from the Materials Project, solid VB from the Materials Project, solid K₂B₄O₇ from the Materials Project and solid KV₁₀O₁₅ (structure by analogy). Where the energy is below zero, the defect would form until it had moved the Fermi level.", "At a charge of +1 the defect can capture an electron from the conduction-band bottom, which frees 3.34 eV. Its luminescence isn't settled, since its levels aren't, so these numbers are only for information. The atoms then move, by 3.6 amu^½ Å in mass-weighted distance, and give 1.68 eV to phonons, so the emission peaks at 1.66 eV. Of that relaxation, 0.48 eV is the correction for the cell's size, mostly for the ions' polarisation beyond it. The motion and its forces are only those within the cell. By the forces that set off that motion, the phonons' mean energy is 63 meV, and so the Huang–Rhys factor is 27. That makes the band 0.77 eV wide at half its height in the cold, and 0.84 eV at 300 K. The two states' parabolas cross 0.41 eV up, which is the classical barrier to capture without light. Any error in HSE06's gap passes into these energies.", "At a charge of +3, +1 and −1 at least one starting structure didn't settle, or rearranged the whole cell, and is left out. It didn't settle on every site, so a lower one may have been missed. Where V has a partly filled d or f shell, its levels are less sure, since r²SCAN misplaces such a shell."]}, "run_times": {"this_property": ["Our DFT code, r²SCAN single point (34 atoms, 24 k-points): 20 s on 4 vCPUs (AMD EPYC).", "Our DFT code, HSE06 single point with band energies (34 atoms, 18 k-points, bands at 3 k-points): 2.5 min on 16 vCPUs (AMD EPYC).", "Our DFT code, r²SCAN single point with band energies (34 atoms, 75 k-points, bands at 4 k-points): 12 s on 16 vCPUs (AMD EPYC).", "Our DFT code, r²SCAN DFPT Γ-point phonons, permittivity and Born charges with their ground state (34 atoms, 24 k-points, further k-points of its own for the field's response): 1.7 min on 16 vCPUs (AMD EPYC).", "pydefect, finite-size charge corrections, 25 runs: 2 to 3 s each on 4 vCPUs, summing to 61 s.", "Its runs, timed or not, include those on the perfect crystal, and any on an element, but not those behind its hull of competing phases."]}}